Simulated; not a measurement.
{"formula": "Zr3Pt4", "space_group": "R-3", "property": "plasma frequency and Fermi velocity", "method": {"name": "r²SCAN", "program": "The DFT code and BoltzTraP2 26.3.1", "known_error": "In our tests on 28 metals, its plasma frequencies missed the measured ones by 13% in the median and were mostly too high, most of all in the magnets Fe and FeSn, at 1.7 and 2.6 times the measured."}, "notes": ["BoltzTraP2 interpolated the bands from 1128 irreducible k-points. The sums over the Fermi surface are at 300 K, without spin–orbit coupling. The plasma frequency is Drude's, unscreened. All electrons are taken to have one mean free path λ, which isn't calculated. Correlations that make electrons heavier are left out."], "structure": {"cell": {"a": 12.606, "c": 5.548}, "sites": [["Zr", "18f", 0.0432, 0.2158, 0.2274], ["Pt", "3a", 0, 0, 0], ["Pt", "3b", 0, 0, 0.5], ["Pt", "18f", 0.0539, 0.2703, 0.711]], "relaxed_in": "r²SCAN", "starting_structure": "a calculated one from the Materials Cloud three-dimensional crystals database, as copied in the data set Massive Atomic Diversity"}, "values": {"plasma_frequency_eV": 2.67, "rms_fermi_velocity_1e5_m_per_s": 3.2, "resistivity_times_mean_free_path_1e-16_ohm_m2": 23.5, "lowest_plasma_frequency_eV": 2.42, "highest_plasma_frequency_eV": 3.12, "resistivity_times_mean_free_path_along_best_axis_1e-16_ohm_m2": 17.9, "resistivity_times_mean_free_path_along_worst_axis_1e-16_ohm_m2": 28.0}, "ground_state": {"method": "r²SCAN", "program": "dft", "energy_above_hull_meV_per_atom": 34, "magnetic_order": "none"}, "notes_on_the_results": {"notes": ["The plasma frequency is 2.42 eV in the ab plane and 3.12 along c, with a root mean square of 2.67.", "The resistivity times λ is 28.0 × 10⁻¹⁶ Ω m² in the ab plane and 17.9 along c, with a harmonic mean of 23.5."]}, "run_times": {"this_property": ["r²SCAN single point with band energies, 8 runs (14 atoms, 175 k-points): from 9 s (bands at 62 k-points) to 42 s (bands at 320 k-points) on 16 vCPUs, summing to 3.6 min.", "BoltzTraP2, band interpolation and Boltzmann transport, 4 runs (14 atoms, 9 bands): from 3 s (442 irreducible k-points) to 8 s (1,128 irreducible k-points) on 4 vCPUs (Intel Xeon), summing to 19 s.", "Together these used 58 vCPU-minutes."]}}